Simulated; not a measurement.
{"formula": "YCuOSe", "space_group": "P4/nmm", "property": "point defect", "of": {"defect": "Mg on Cu's site"}, "method": {"name": "HSE06 supercell at one k-point, with the atoms held where r²SCAN left them after a search in PBEsol, and corrected for its size", "program": "VASP 6.6.1, with our DFT code for the band gap and the permittivities, and pydefect 0.10.1 for the correction"}, "notes": ["Charges from +1 to −1 were calculated, in a supercell of 64 atoms whose images lie 11.0 Å apart. There, at one mean-value k-point, away from Γ, VASP relaxed twelve defect structures with PBEsol, and then, with r²SCAN, the best at each charge that the defect held. A relaxation stops, often at its first step in the second functional, once it is predicted to gain under 4 meV more in the first or 8 meV in the second, and that gain is counted. One that runs out of steps may have up to 50 meV left. The size correction (after Kumagai and Oba) uses a static permittivity of 14 to 21 by axis.", "This Mg has its usual valence at a charge of +1, so at −1 the last electrons may be trapped on the host's atoms beside it, or lie in its own 3s shell. Only the nearest neighbours are listed, so longer bonds may be left out.", "The remaining notes are on the crystal's structure and ground state.", "r²SCAN puts Cu's and Ag's filled d levels too high, so such a compound's gap is typically 0.6 to 1.1 eV too narrow, and can close."], "caution": "Some of these results are doubtful; see the notes after them.", "structure": {"origin_choice": 2, "cell": {"a": 3.872, "c": 8.737}, "sites": [["Y", "2c", 0.25, 0.25, 0.3723], ["Cu", "2a", 0.75, 0.25, 0], ["O", "2b", 0.75, 0.25, 0.5], ["Se", "2c", 0.25, 0.25, 0.8185]], "relaxed_in": "r²SCAN", "starting_structure": "a calculated one from the Materials Cloud three-dimensional crystals database, as copied in the data set Massive Atomic Diversity"}, "values": {"host_band_gap_eV": 2.43, "stable_charges": [1, -1], "transition_levels": [{"charges": "+1/-1", "above_valence_band_eV": 2.28, "below_conduction_band_eV": 0.15}]}, "ground_state": {"method": "r²SCAN", "program": "our DFT code", "energy_above_hull_meV_per_atom": 13, "magnetic_order": "none"}, "notes_on_the_results": {"notes": ["VASP then ran HSE06 on three of the defect's structures and on the perfect cell, with the atoms held. Those are the states that were stable in r²SCAN or might become so, and the hybrid hasn't tested any other charge. The valence-band top is the perfect cell's highest level, moved by r²SCAN's step from its k-point to the true top, and the gap of 2.4 eV is HSE06's by our DFT code.", "As the Fermi level rises through the gap, the defect's charge goes from +1 to −1. (+1/−1) lies 2.28 eV above the valence-band top and 0.15 eV below the conduction-band bottom. It takes more than one electron at once (negative U), and there the charge 0 lies 0.13 eV higher.", "Counting from the valence-band top, the study from r²SCAN's energies, in the same gap, has (+1/−1) at 2.19 eV.", "At a charge of +1, it has 4 Se at 2.51 Å and 4 Cu at 2.87 Å, where Cu had 4 Se at 2.50 Å and 4 Cu at 2.74 Å. At a charge of −1, it has 5 Cu at 2.51 to 3.12 Å, 4 Se at 2.56 to 2.68 Å and 1 Y at 3.53 Å, where Cu had 4 Se at 2.50 Å and 4 Cu at 2.74 Å, and lies 0.4 Å off the site, and one Cu atom has moved 1.2 Å towards the defect's site.", "HSE06 often makes so wide a gap too narrow, by a few tenths of an eV or, in the widest, by over 2 eV, so levels may lie further from one edge or both than is given, and one just inside the true gap may be missed."], "on_the_method": {"known_error": "Twenty donors' levels were 0.13 eV from measured ones on average, but the eight deeper than 0.1 eV were 0.3 off and the worst 1.2."}}, "run_times": {"this_property": ["Our DFT code, r²SCAN single point (8 atoms, 72 k-points): 7 s on 4 vCPUs (AMD EPYC).", "Our DFT code, HSE06 single point with band energies (8 atoms, 72 k-points, bands at 1 k-point): 24 s on 16 vCPUs (AMD EPYC).", "Our DFT code, r²SCAN single point with band energies (8 atoms, 128 k-points, bands at 4 k-points): 8 s on 4 vCPUs (AMD EPYC).", "Our DFT code, r²SCAN DFPT Γ-point phonons, permittivity and Born charges with their ground state (8 atoms, 100 k-points, further k-points of its own for the field's response): 24 s on 16 vCPUs (AMD EPYC).", "pydefect, finite-size charge corrections, 13 runs: 1 to 3 s each on 4 vCPUs (AMD EPYC), summing to 28 s.", "Its runs, timed or not, include those on the perfect crystal, and the semilocal search for the defect's structures."]}}